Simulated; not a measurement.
{"subject": "A step of wet etching: the Si–Ge bond of Si(GeH₃)(OH)₂–GeH₃, attacked in water by water, helped by ethylenediamine, with 3 further water molecules", "context": "The cluster is a free molecule that stands for one site of SiGe, with no lattice to hold it. The etchant is met in amine etchants and strippers. Clusters and etchants are crossed systematically, so this needn't be a workable etch, and one step's rate isn't a film's etch rate.", "cluster_smiles": "O[Si:1](O)([GeH3])[GeH3:2]", "etchant_smiles": "[OH2:3].NCCN", "numbered_atoms": "1 is the centre, 2 leaves it, and 3 or an atom like it attacks. Protons on N, O, S and halogens are free to move, so the names are of the starting forms.", "total_charge": 0, "method": {"search": "A learned potential (OrbMol-v2), with a correction for the solvent that we fitted to DFT, searched at random for the complexes, intermediates and saddles, with protons passing directly or by way of the other molecules. It kept only paths on which the named etchant breaks the named bond, though a water may bind the centre too, and which leave the cluster's other bonds whole. So an attack by another of the molecules, on another bond or on a capping group may be faster. Most of that search ran on a quicker network that we taught to copy the potential, which then refined the lowest. All structures are closed shells, so no path by way of radicals, or of the solid's own electrons and holes, was searched.", "structures_and_vibrations": "B3LYP-D4 in PySCF, in a C-PCM continuum of water with SMD's radii (but at least 2 Å for metals), then converged the lowest candidates, followed each saddle downhill to both its ends by relaxations in short steps, and gave the vibrations, by differences of its forces. Its basis is def2-SVP on H to F, and def2-TZVP on heavier atoms without the main groups' f functions, with diffuse functions on N, chalcogens and halogens. Every structure, vibration and energy here is from DFT or beyond. ", "energies": "Final energies are single points by PySCF, in the def2-TZVPD basis with density fitting, in SMD's continuum of water at 25 °C, with SMD18's radii for Br and I and at least 2 Å for each metal. Elements past Kr have def2's scalar-relativistic core potentials, and there is no other relativity, no spin–orbit coupling and no counterpoise correction. The second continuum is C-PCM, with 1.2 times the van der Waals radii (1.32 Å for H, and at least 2.4 Å for metals) and no surface tensions. The values in a vacuum are on the same structures. There most ions with two or more negative charges don't bind their last electrons, which only the basis holds in. CCSD(T) is a composite estimate of its basis limit in a vacuum, with ωB97M-V's solvation energy added: Hartree–Fock in quadruple zeta, MP2's correlation extrapolated from triple and quadruple zeta (both by PySCF), and Psi4's DLPNO-CCSD(T) less its local MP2 in triple zeta, with its normal cut-offs, but for a tight one on pairs and looser ones on triples. The bases are jun-cc-pV(n+d)Z for H, B to F and Al to Cl, cc-pwCVnZ for the d block, and aug-cc-pwCVnZ less its highest diffuse shell for the heavier p block, with core potentials from Cu on. The d block's outer cores and the heavier p block's d shells are correlated, and other cores are frozen. On 14 small reactions of ours, the local approximation was 0.014 eV (0.6% of their mean size) from canonical CCSD(T) on average, and at most 0.04 eV (3%), and bound every complex a little too weakly.", "charges_and_bond_orders": "Charges, Wiberg's bond orders (both in intrinsic atomic orbitals) and frontier levels are ωB97M-V's in SMD. Atoms are numbered by their lines in that point's own structure, and angles are in degrees.", "free_energies": "A free energy adds to each method's energy the zero-point and thermal terms of a rigid rotor and harmonic oscillator, with Grimme's free-rotor entropy for soft modes, at 1 mol/L. Each state is the lowest arrangement that was found for it, with no symmetry number or entropy of conformers, so values are for one bond. Changes of conformer and of hydrogen bonds, the moves of protons away from an intermediate's centre or within the reactants' and products' complexes, and a metal's uptake of water are all taken to be fast.", "barriers_and_rates": "The barrier is the largest rise in free energy along the path, from the separate reactants, their complex, or any intermediate that is reached before that rise's top. B3LYP-D4, with estimated thermal terms, judges which minima off the path are so reached. But where such a minimum seemed deep enough to raise the barrier, and its way in lay within about 30 kJ/mol of that top, ωB97M-V at 25 °C settles it for all methods. Every method's barrier is along the path that is lowest by ωB97M-V, which needn't be its own lowest. Rates are Eyring's, with no tunnelling or recrossing. The continuum is that of pure water at 25 °C at every temperature, which is a rough stand-in for a hot or concentrated bath, and its own entropy is counted in the energy. Bringing molecules together costs a gas's entropy here, so a barrier from the separate reactants probably grows too fast with temperature, by roughly 15 kJ/mol in 100 K, and these rates give no reliable activation energy."}, "known_errors": "These calculations missed their check against measurements, in every method. On 31 measured rates of molecules in water, ωB97M-V's barriers are 13 kJ/mol (17%) off on average, which is over a hundredfold in rate. It orders 49 of 53 clearly different pairs of molecules' rates rightly, but its differences are about as far off as the measured ones are large. Against 19 etch rates of Si, Ge and their compounds, each taken as one site's barrier, it's 27 kJ/mol (30%) off, and orders only 16 of 21 clear pairs rightly, so it doesn't predict selectivities. Its 22 activation energies are 30 kJ/mol (51%) too low on average. No molecule tested an oxidation, fluoride's attack on Si, or any bond of Si or Ge but Si–O, and nothing tested HfO₂, ZrO₂, a low-k film or any III–V compound but AlN. For bonds of Ge, ωB97M-V rightly makes SiGe slower than Si in TMAH, but with a barrier 40 kJ/mol (46%) too high. That of Ge in H₂O₂ is 57 (83%) too high, which wrongly makes it slower than Si there, though it really etches far faster. Water's own path also runs in such a bath, so a barrier above water's doesn't mean that this etchant slows the step. In our own tests, three new searches in place of the one, with an earlier and less thorough way of following them up, moved 102 barriers by 4 kJ/mol (6%) on average, 13 of them by over 10, and by at most 26. Converging and vibrating the structures again in a triple-zeta basis on every atom moved 21 smaller cases' barriers by 1.2 kJ/mol (1.4%) on average, and by at most 4. The forces leave out the grid's response. Adding it, on a finer grid, moved 34 structures' free energies by 0.3 kJ/mol on average (0.4% of a typical barrier), and by at most 3.", "separate_reactants": {"about": "The zero of every level is the cluster alone at 1 mol/L, and the etchant together with its waters at 1 mol/L, each in the continuum.", "cluster": {"centre": "Si2", "centre's_charge": 1.14, "centre's_neighbours": [{"atoms": "Si2–Ge5", "group": "GeH₃, which leaves", "length_ang": 2.399, "bond_order": 0.91, "charge": 0.15}, {"atoms": "Si2–O1", "group": "OH", "length_ang": 1.664, "bond_order": 0.75, "charge": -0.91, "hydrogen_bonds_accepted": 0, "angle_from_the_leaving_atom": 110}, {"atoms": "Si2–O3", "group": "OH", "length_ang": 1.664, "bond_order": 0.75, "charge": -0.91, "hydrogen_bonds_accepted": 0, "angle_from_the_leaving_atom": 110}, {"atoms": "Si2–Ge4", "group": "GeH₃", "length_ang": 2.386, "bond_order": 0.94, "charge": 0.19, "angle_from_the_leaving_atom": 115}], "highest_filled_eV": -9.09, "lowest_empty_eV": 0.843}, "etchant_with_its_waters": {"molecules": "C₂H₈N₂ + 4 H₂O", "highest_filled_eV": -9.673}}, "mechanism": "associative: the centre takes a new group, and the bond breaks afterwards", "lowest_path_found": [{"point": "the reactants' complex", "molecules": "Ge₂SiH₇O₂⁻ + C₂H₉N₂⁺ + 4 H₂O", "free_energy_at_25_C_kJ_per_mol": {"ωB97M-V": 1.3, "PBE0-D3(BJ)": -8.1, "r²SCAN-D4": -11.0, "LC-ωPBE-D3(BJ)": -4.0, "ωB97M-V in C-PCM": 3.6}, "energy_without_thermal_terms_by_ωB97M-V_kJ_per_mol": -63.3, "centre": "Si2", "centre's_charge": 1.14, "centre's_neighbours": [{"atoms": "Si2–Ge5", "group": "GeH₃, which leaves", "length_ang": 2.409, "bond_order": 0.88, "charge": 0.11}, {"atoms": "Si2–O1", "group": "OH", "length_ang": 1.671, "bond_order": 0.73, "charge": -0.92, "hydrogen_bonds_accepted": 1, "angle_from_the_leaving_atom": 107}, {"atoms": "Si2–O3", "group": "O", "length_ang": 1.611, "bond_order": 0.9, "charge": -1.02, "hydrogen_bonds_accepted": 3, "angle_from_the_leaving_atom": 110}, {"atoms": "Si2–Ge4", "group": "GeH₃", "length_ang": 2.402, "bond_order": 0.9, "charge": 0.13, "angle_from_the_leaving_atom": 112}]}, {"point": "saddle 1", "what": "Between the two ends of its descents, Si2–O13 forms and H36 moves from O13 to N10.", "unstable_mode_per_cm": "355i", "that_mode_mostly_changes": ["N10–H36", "O13–H36"], "free_energy_at_25_C_kJ_per_mol": {"ωB97M-V": 39.6, "PBE0-D3(BJ)": 35.5, "r²SCAN-D4": 28.0, "LC-ωPBE-D3(BJ)": 42.4, "ωB97M-V in C-PCM": 32.4}, "energy_without_thermal_terms_by_ωB97M-V_kJ_per_mol": -22.7, "centre": "Si2", "centre's_charge": 1.26, "centre's_neighbours": [{"atoms": "Si2–Ge5", "group": "GeH₃, which leaves", "length_ang": 2.413, "bond_order": 0.86, "charge": 0.1}, {"atoms": "Si2–O1", "group": "OH", "length_ang": 1.673, "bond_order": 0.72, "charge": -0.91, "hydrogen_bonds_accepted": 1, "angle_from_the_leaving_atom": 119}, {"atoms": "Si2–O3", "group": "OH", "length_ang": 1.69, "bond_order": 0.69, "charge": -0.91, "hydrogen_bonds_accepted": 0, "angle_from_the_leaving_atom": 121}, {"atoms": "Si2–Ge4", "group": "GeH₃", "length_ang": 2.512, "bond_order": 0.73, "charge": 0.01, "angle_from_the_leaving_atom": 93}, {"atoms": "Si2–O13", "group": "OH₂", "length_ang": 1.916, "bond_order": 0.41, "charge": -0.78, "hydrogen_bonds_accepted": 0, "angle_from_the_leaving_atom": 89}], "other_changing_bonds": [{"atoms": "N10–H36", "length_ang": 1.409, "bond_order": 0.33}, {"atoms": "O13–H36", "length_ang": 1.126, "bond_order": 0.52}]}, {"point": "intermediate 1", "what": "an adduct", "molecules": "Ge₂SiH₉O₃⁻ + C₂H₉N₂⁺ + 3 H₂O", "free_energy_at_25_C_kJ_per_mol": {"ωB97M-V": 22.7, "PBE0-D3(BJ)": 22.6, "r²SCAN-D4": 17.5, "LC-ωPBE-D3(BJ)": 30.9, "ωB97M-V in C-PCM": 14.1}, "energy_without_thermal_terms_by_ωB97M-V_kJ_per_mol": -46.9, "centre": "Si2", "centre's_charge": 1.31, "centre's_neighbours": [{"atoms": "Si2–Ge5", "group": "GeH₃, which leaves", "length_ang": 2.577, "bond_order": 0.66, "charge": -0.07}, {"atoms": "Si2–O1", "group": "OH", "length_ang": 1.783, "bond_order": 0.53, "charge": -0.9, "hydrogen_bonds_accepted": 1, "angle_from_the_leaving_atom": 173}, {"atoms": "Si2–O3", "group": "OH", "length_ang": 1.683, "bond_order": 0.7, "charge": -0.92, "hydrogen_bonds_accepted": 1, "angle_from_the_leaving_atom": 93}, {"atoms": "Si2–Ge4", "group": "GeH₃", "length_ang": 2.424, "bond_order": 0.84, "charge": 0.1, "angle_from_the_leaving_atom": 90}, {"atoms": "Si2–O13", "group": "OH", "length_ang": 1.711, "bond_order": 0.65, "charge": -0.88, "hydrogen_bonds_accepted": 1, "angle_from_the_leaving_atom": 85}]}, {"point": "saddle 2", "what": "Between the two ends of its descents, Si2–Ge5 breaks and H15 moves from O3 to N7.", "unstable_mode_per_cm": "89i", "that_mode_mostly_changes": ["Si2–Ge5"], "free_energy_at_25_C_kJ_per_mol": {"ωB97M-V": 22.7, "PBE0-D3(BJ)": 26.1, "r²SCAN-D4": 21.4, "LC-ωPBE-D3(BJ)": 39.2, "ωB97M-V in C-PCM": 15.9}, "energy_without_thermal_terms_by_ωB97M-V_kJ_per_mol": -43.2, "note": "By ωB97M-V, with the thermal terms, it lies under a neighbouring minimum, and so is no barrier from that side.", "centre": "Si2", "centre's_charge": 1.44, "centre's_neighbours": [{"atoms": "Si2–Ge5", "group": "GeH₃, which leaves", "length_ang": 3.021, "bond_order": 0.32, "charge": -0.28}, {"atoms": "Si2–O1", "group": "OH", "length_ang": 1.721, "bond_order": 0.61, "charge": -0.9, "hydrogen_bonds_accepted": 1, "angle_from_the_leaving_atom": 172}, {"atoms": "Si2–O3", "group": "OH", "length_ang": 1.65, "bond_order": 0.76, "charge": -0.91, "hydrogen_bonds_accepted": 1, "angle_from_the_leaving_atom": 87}, {"atoms": "Si2–Ge4", "group": "GeH₃", "length_ang": 2.378, "bond_order": 0.9, "charge": 0.14, "angle_from_the_leaving_atom": 81}, {"atoms": "Si2–O13", "group": "OH", "length_ang": 1.684, "bond_order": 0.68, "charge": -0.87, "hydrogen_bonds_accepted": 1, "angle_from_the_leaving_atom": 79}]}, {"point": "intermediate 2", "what": "an intermediate with the bond broken and a new group on the centre", "molecules": "GeSiH₅O₃⁻ + C₂H₁₀N₂²⁺ + GeH₃⁻ + 3 H₂O", "free_energy_at_25_C_kJ_per_mol": {"ωB97M-V": -20.6, "PBE0-D3(BJ)": -23.3, "r²SCAN-D4": -30.4, "LC-ωPBE-D3(BJ)": -7.8, "ωB97M-V in C-PCM": -15.8}, "energy_without_thermal_terms_by_ωB97M-V_kJ_per_mol": -90.2, "centre": "Si2", "centre's_charge": 1.54, "centre's_neighbours": [{"atoms": "Si2–Ge5", "group": "GeH₃, which leaves", "length_ang": 4.265, "bond_order": 0, "charge": -0.39}, {"atoms": "Si2–O1", "group": "OH", "length_ang": 1.667, "bond_order": 0.7, "charge": -0.91, "hydrogen_bonds_accepted": 1, "angle_from_the_leaving_atom": 46}, {"atoms": "Si2–O3", "group": "OH", "length_ang": 1.666, "bond_order": 0.71, "charge": -0.92, "hydrogen_bonds_accepted": 0, "angle_from_the_leaving_atom": 141}, {"atoms": "Si2–Ge4", "group": "GeH₃", "length_ang": 2.393, "bond_order": 0.86, "charge": 0.08, "angle_from_the_leaving_atom": 73}, {"atoms": "Si2–O13", "group": "O", "length_ang": 1.6, "bond_order": 0.91, "charge": -1.04, "hydrogen_bonds_accepted": 3, "angle_from_the_leaving_atom": 100}]}, {"point": "saddle 3", "what": "Between the two ends of its descents, H14 moves from O1 to Ge5.", "unstable_mode_per_cm": "1434i", "that_mode_mostly_changes": ["O1–H14", "Ge5–H14"], "free_energy_at_25_C_kJ_per_mol": {"ωB97M-V": 0.9, "PBE0-D3(BJ)": -8.4, "r²SCAN-D4": -22.8, "LC-ωPBE-D3(BJ)": 4.0, "ωB97M-V in C-PCM": 5.7}, "energy_without_thermal_terms_by_ωB97M-V_kJ_per_mol": -56.8, "centre": "Si2", "centre's_charge": 1.54, "centre's_neighbours": [{"atoms": "Si2–Ge5", "group": "GeH₄, which leaves", "length_ang": 4.115, "bond_order": 0, "charge": -0.09}, {"atoms": "Si2–O1", "group": "O", "length_ang": 1.628, "bond_order": 0.82, "charge": -1.01, "hydrogen_bonds_accepted": 2, "angle_from_the_leaving_atom": 42}, {"atoms": "Si2–O3", "group": "OH", "length_ang": 1.677, "bond_order": 0.69, "charge": -0.92, "hydrogen_bonds_accepted": 0, "angle_from_the_leaving_atom": 138}, {"atoms": "Si2–Ge4", "group": "GeH₃", "length_ang": 2.402, "bond_order": 0.83, "charge": 0.05, "angle_from_the_leaving_atom": 73}, {"atoms": "Si2–O13", "group": "O", "length_ang": 1.612, "bond_order": 0.87, "charge": -1.04, "hydrogen_bonds_accepted": 3, "angle_from_the_leaving_atom": 107}], "other_changing_bonds": [{"atoms": "O1–H14", "length_ang": 1.297, "bond_order": 0.34}, {"atoms": "Ge5–H14", "length_ang": 1.804, "bond_order": 0.6}]}, {"point": "the products' complex", "molecules": "GeSiH₅O₃⁻ + C₂H₉N₂⁺ + GeH₄ + 3 H₂O", "free_energy_at_25_C_kJ_per_mol": {"ωB97M-V": -93.9, "PBE0-D3(BJ)": -84.9, "r²SCAN-D4": -100.6, "LC-ωPBE-D3(BJ)": -92.2, "ωB97M-V in C-PCM": -88.9}, "energy_without_thermal_terms_by_ωB97M-V_kJ_per_mol": -149.3, "centre": "Si2", "centre's_charge": 1.56, "centre's_neighbours": [{"atoms": "Si2–Ge5", "group": "GeH₄, which leaves", "length_ang": 4.351, "bond_order": 0, "charge": 0.38}, {"atoms": "Si2–O1", "group": "OH", "length_ang": 1.655, "bond_order": 0.73, "charge": -0.94, "hydrogen_bonds_accepted": 0}, {"atoms": "Si2–O3", "group": "OH", "length_ang": 1.65, "bond_order": 0.74, "charge": -0.96, "hydrogen_bonds_accepted": 0}, {"atoms": "Si2–Ge4", "group": "GeH₃", "length_ang": 2.401, "bond_order": 0.83, "charge": 0.06}, {"atoms": "Si2–O13", "group": "O", "length_ang": 1.606, "bond_order": 0.88, "charge": -1.03, "hydrogen_bonds_accepted": 3}]}], "barrier": {"at_25_C_kJ_per_mol": {"ωB97M-V": 39.6, "PBE0-D3(BJ)": 43.7, "r²SCAN-D4": 39.0, "LC-ωPBE-D3(BJ)": 46.5, "ωB97M-V in C-PCM": 32.4}, "range_over_the_methods_kJ_per_mol": 14.1, "that_range_as_percent_of_ωB97M-V's_barrier": 36, "by_ωB97M-V_it_runs": "from the separate reactants to saddle 1", "its_parts_by_ωB97M-V_kJ_per_mol": {"energy_in_a_vacuum": -40.1, "the_continuum": 17.4, "zero_point_energy": 3.6, "thermal_enthalpy": -3.1, "minus_T_times_entropy": 61.8}, "the_same_rise_by_the_structures'_B3LYP-D4_kJ_per_mol": 42.9}, "rates": [{"celsius": 25, "barrier_by_ωB97M-V_kJ_per_mol": 39.6, "log10_of_the_rate_per_second_with_1_mol_per_L_of_etchant": {"ωB97M-V": 5.8, "PBE0-D3(BJ)": 5.1, "r²SCAN-D4": 6.0, "LC-ωPBE-D3(BJ)": 4.7, "ωB97M-V in C-PCM": 7.1}, "log10_of_the_dilute_rate_constant_from_the_separate_reactants_by_ωB97M-V_L_per_mol_s": 5.8}, {"celsius": 80, "barrier_by_ωB97M-V_kJ_per_mol": 51.3, "log10_of_the_rate_per_second_with_1_mol_per_L_of_etchant": {"ωB97M-V": 5.3, "PBE0-D3(BJ)": 5.9, "r²SCAN-D4": 6.9, "LC-ωPBE-D3(BJ)": 4.9, "ωB97M-V in C-PCM": 6.4}}], "net_reaction": {"about": "That bond's reaction with the neutral reagent, between separate molecules in the continuum with no explicit water, each at 1 mol/L but for water, which is pure. Against eight measured equilibria, ωB97M-V's net reactions are 28 kJ/mol (109%) too favourable for the four in which HF replaces a borate's OH, and 6 (47%) off on average for the rest.", "smiles": "O + O[Si](O)([GeH3])[GeH3] >> O[Si](O)(O)[GeH3] + [GeH4]", "free_energy_at_25_C_kJ_per_mol": {"ωB97M-V": -110.1, "PBE0-D3(BJ)": -94.5, "r²SCAN-D4": -108.8, "LC-ωPBE-D3(BJ)": -100.9, "CCSD(T)": -106.2, "ωB97M-V in C-PCM": -114.1}, "energy_without_thermal_terms_by_ωB97M-V_kJ_per_mol": -93.9}, "other_saddles_or_held_points": {"about": "These are the structures' own B3LYP-D4 energies, with no thermal terms, above the reactants' complex. None is on the paths above.", "list": [{"between": ["the products' complex", "an intermediate with the bond broken and a new group on the centre"], "is_a_saddle": true, "energy_kJ_per_mol": 19.8, "changing_bonds_ang": ["Ge–H 1.85", "O–H 1.25"]}, {"between": ["intermediate 2", "an intermediate with the bond broken and a new group on the centre"], "is_a_saddle": true, "energy_kJ_per_mol": 19.9, "changing_bonds_ang": ["N–H 1.31", "O–H 1.20", "O–H 1.25", "O–H 1.17"]}, {"between": ["intermediate 1", "an intermediate with the bond broken and a new group on the centre"], "is_a_saddle": true, "energy_kJ_per_mol": 46.8, "changing_bonds_ang": ["Si–Ge 2.84"]}, {"between": ["the reactants' complex", "an adduct"], "is_a_saddle": true, "energy_kJ_per_mol": 64.6, "changing_bonds_ang": ["O–H 1.04", "Si–O 2.24", "N–H 1.59"]}, {"between": ["the reactants' complex", "an intermediate with the bond broken and a new group on the centre"], "is_a_saddle": true, "energy_kJ_per_mol": 68.3, "changing_bonds_ang": ["O–H 1.04", "Si–Ge 2.46", "Si–O 2.30", "N–H 1.58"]}]}, "starts_in_the_search": 9662, "series": ["Si–GeH₃, with OH or GeH₃ on the centre, in which what changes is the number of GeH₃ groups on the centre", "Si(GeH₃)–GeH₃, with H or OH on the centre, in which what changes is the number of OH groups on the centre", "Si(GeH₃)–GeH₃, with OH or F on the centre, in which what changes is the number of F groups on the centre", "M(OH)₂ with two M′H₃ groups, one of which leaves, in which what changes is the elements M and M′", "Si(GeH₃)(OH)₂–GeH₃ with each etchant"], "structures_ang": {"the separate cluster": ["O -1.335 -1.035 1.150", "Si -0.541 0.064 0.185", "O -1.574 1.255 -0.349", "Ge 1.015 1.164 1.622", "Ge 0.428 -1.064 -1.697", "H -1.884 -1.717 0.731", "H -2.167 1.060 -1.092", "H 0.290 1.842 2.804", "H 2.030 0.153 2.190", "H 1.793 2.245 0.845", "H 1.190 -0.071 -2.600", "H 1.421 -2.152 -1.238", "H -0.665 -1.744 -2.552"], "the reactants' complex": ["O -0.248 0.945 1.484", "Si 0.229 1.533 -0.006", "O 0.200 0.391 -1.143", "Ge -1.328 3.300 -0.480", "Ge 2.474 2.369 0.249", "O -3.723 -0.714 -1.038", "N -0.478 -2.005 -0.121", "C 0.670 -2.793 0.413", "C 1.718 -1.941 1.112", "N 1.180 -1.181 2.251", "O -1.838 0.335 -2.810", "O 2.417 -0.352 -2.416", "O -2.473 -0.602 1.489", "H 1.596 -0.050 -1.932", "H -0.173 -1.097 -0.600", "H -1.226 4.480 0.516", "H -1.104 3.893 -1.892", "H -2.794 2.803 -0.435", "H 3.104 2.807 -1.097", "H 2.573 3.590 1.197", "H 3.413 1.283 0.835", "H -3.066 -0.324 -1.660", "H -3.312 -0.636 -0.152", "H 0.292 0.138 1.824", "H -1.010 -2.559 -0.800", "H 1.141 -3.306 -0.436", "H 0.262 -3.556 1.092", "H 2.524 -2.630 1.418", "H 2.158 -1.229 0.398", "H 1.953 -0.759 2.770", "H 0.708 -1.807 2.910", "H -1.148 -1.726 0.617", "H -1.042 0.391 -2.199", "H -2.046 1.254 -3.035", "H 3.062 0.353 -2.263", "H -1.771 0.089 1.584", "H -2.894 -0.684 2.357"], "saddle 1": ["O 0.512 0.102 -1.027", "Si 0.453 1.438 -0.021", "O -0.830 2.530 -0.150", "Ge 1.679 2.792 -1.745", "Ge 2.186 1.747 1.630", "O -3.259 0.492 -2.193", "N -0.351 -2.311 -0.243", "C 0.548 -3.115 0.602", "C 1.336 -2.273 1.598", "N 0.450 -1.493 2.486", "O -2.972 -0.354 0.385", "O -0.798 0.338 -3.371", "O -0.579 0.487 1.284", "H -0.520 1.185 -3.753", "H -1.557 2.394 0.477", "H 0.927 2.942 -3.112", "H 2.014 4.279 -1.385", "H 3.072 2.235 -2.191", "H 2.071 1.011 2.993", "H 3.563 1.349 1.038", "H 2.314 3.255 1.972", "H -2.381 0.476 -2.655", "H -3.533 1.421 -2.209", "H 0.195 -0.813 -0.692", "H -0.626 -2.848 -1.066", "H 1.272 -3.626 -0.050", "H -0.005 -3.901 1.149", "H 1.987 -2.943 2.182", "H 1.985 -1.560 1.065", "H 0.993 -1.080 3.248", "H -0.248 -2.101 2.926", "H -1.220 -2.095 0.250", "H -3.715 0.025 0.879", "H -3.091 -0.035 -0.547", "H -0.257 0.255 -2.542", "H -0.138 -0.399 1.820", "H -1.479 0.194 0.968"], "intermediate 1": ["O -2.154 -1.279 1.104", "Si -1.366 0.316 1.231", "O -1.158 0.408 -0.437", "Ge -3.357 1.310 2.193", "Ge -0.064 2.497 1.661", "O -0.667 -3.441 0.497", "N 0.506 2.104 -1.786", "C 1.857 1.535 -1.900", "C 1.836 0.083 -2.360", "N 1.250 -0.825 -1.339", "O 2.405 -0.623 1.267", "O 0.750 -3.589 -1.823", "O -0.172 -0.406 2.222", "H 0.168 -3.589 -1.021", "H -0.623 1.162 -0.833", "H -4.708 0.669 1.759", "H -3.339 1.207 3.743", "H -3.495 2.827 1.895", "H -0.121 2.989 3.154", "H -0.552 3.786 0.905", "H 1.482 2.546 1.383", "H -1.242 -2.649 0.690", "H -1.197 -4.210 0.752", "H -2.953 -1.271 0.558", "H 0.560 3.047 -1.398", "H 2.344 1.601 -0.915", "H 2.488 2.095 -2.613", "H 2.861 -0.259 -2.560", "H 1.250 -0.028 -3.284", "H 1.195 -1.814 -1.664", "H 0.283 -0.542 -1.084", "H 0.090 2.204 -2.716", "H 1.512 -0.514 1.678", "H 2.746 -1.454 1.630", "H 0.153 -3.749 -2.570", "H 1.796 -0.808 -0.449", "H -0.364 -1.335 2.430"], "saddle 2": ["O -2.304 -1.450 1.041", "Si -1.541 0.087 1.181", "O -1.169 0.314 -0.410", "Ge -3.288 1.398 2.122", "Ge 0.003 2.625 1.729", "O -0.694 -3.574 0.398", "N 0.395 2.075 -1.693", "C 1.771 1.574 -1.843", "C 1.813 0.134 -2.335", "N 1.278 -0.823 -1.330", "O 2.336 -0.604 1.312", "O 0.882 -3.593 -1.839", "O -0.304 -0.486 2.169", "H 0.248 -3.633 -1.080", "H -0.634 1.101 -0.770", "H -4.677 0.695 2.184", "H -2.934 1.805 3.570", "H -3.482 2.703 1.317", "H 0.142 3.205 3.210", "H -0.242 4.032 1.013", "H 1.567 2.551 1.426", "H -1.313 -2.826 0.593", "H -1.191 -4.379 0.607", "H -3.138 -1.462 0.550", "H 0.413 3.012 -1.286", "H 2.271 1.644 -0.865", "H 2.359 2.181 -2.553", "H 2.851 -0.156 -2.549", "H 1.226 0.014 -3.257", "H 1.271 -1.808 -1.669", "H 0.298 -0.593 -1.074", "H -0.041 2.174 -2.613", "H 1.425 -0.519 1.679", "H 2.677 -1.432 1.683", "H 0.349 -3.787 -2.625", "H 1.815 -0.791 -0.436", "H -0.438 -1.409 2.442"], "intermediate 2": ["O 1.836 -1.395 0.020", "Si 0.619 -1.806 -1.042", "O 0.756 -3.466 -1.062", "Ge 1.087 -0.886 -3.201", "Ge 2.957 1.701 -0.393", "O -2.937 2.107 -0.935", "N 0.664 -0.730 2.549", "C 0.436 0.733 2.740", "C -0.783 1.265 2.008", "N -0.673 1.217 0.531", "O -1.700 -2.085 1.841", "O -2.621 -0.302 -2.183", "O -0.808 -1.296 -0.528", "H 2.280 -0.506 -0.135", "H 0.031 -3.954 -1.481", "H 0.135 -1.461 -4.279", "H 2.528 -1.151 -3.693", "H 0.883 0.647 -3.211", "H 3.677 2.625 0.697", "H 1.633 2.614 -0.453", "H 3.641 2.411 -1.651", "H -2.769 2.830 -1.558", "H -2.872 1.277 -1.476", "H 1.150 -0.947 1.648", "H 1.254 -1.103 3.301", "H 0.285 0.905 3.814", "H 1.351 1.256 2.429", "H -0.917 2.314 2.305", "H -1.688 0.712 2.293", "H 0.193 1.675 0.196", "H -1.480 1.702 0.078", "H -1.679 -3.052 1.893", "H -0.231 -1.277 2.530", "H -1.924 -0.713 -1.588", "H -2.196 -0.227 -3.050", "H -0.696 0.227 0.145", "H -1.422 -1.862 0.902"], "saddle 3": ["O 1.795 -1.253 0.089", "Si 0.645 -1.732 -0.960", "O 0.822 -3.394 -1.096", "Ge 1.029 -0.727 -3.108", "Ge 3.036 1.556 -0.322", "O -3.012 2.000 -1.012", "N 0.679 -0.659 2.505", "C 0.404 0.793 2.691", "C -0.835 1.280 1.960", "N -0.730 1.204 0.482", "O -1.691 -2.111 1.884", "O -2.682 -0.455 -2.154", "O -0.841 -1.324 -0.488", "H 2.357 -0.102 -0.115", "H 0.121 -3.857 -1.580", "H 0.036 -1.225 -4.192", "H 2.444 -0.963 -3.694", "H 0.845 0.812 -3.055", "H 3.957 2.157 0.804", "H 1.928 2.679 -0.398", "H 3.873 1.907 -1.605", "H -2.866 2.700 -1.666", "H -2.937 1.149 -1.518", "H 1.146 -0.877 1.571", "H 1.308 -1.000 3.240", "H 0.252 0.973 3.763", "H 1.297 1.347 2.372", "H -0.996 2.330 2.238", "H -1.723 0.707 2.258", "H 0.124 1.664 0.138", "H -1.545 1.667 0.020", "H -1.642 -3.077 1.940", "H -0.194 -1.233 2.535", "H -1.963 -0.824 -1.551", "H -2.277 -0.427 -3.035", "H -0.745 0.199 0.118", "H -1.418 -1.885 0.942"], "the products' complex": ["O 1.649 -1.527 -1.705", "Si 0.670 -1.374 -0.379", "O 1.734 -1.154 0.863", "Ge -0.502 -3.446 -0.062", "Ge 1.869 2.346 -2.290", "O 0.239 -1.366 -4.053", "N 0.395 -0.299 3.055", "C 0.334 1.134 3.371", "C -0.505 1.932 2.387", "N 0.065 1.961 1.010", "O -2.798 -0.573 0.693", "O -1.511 0.315 -2.807", "O -0.400 -0.181 -0.469", "H 1.727 1.292 -3.398", "H 1.273 -0.813 1.701", "H -1.478 -3.769 -1.222", "H -1.372 -3.439 1.223", "H 0.425 -4.683 0.065", "H 2.522 1.716 -1.049", "H 0.482 2.894 -1.913", "H 2.750 3.505 -2.796", "H -0.207 -2.199 -4.265", "H -0.473 -0.774 -3.697", "H 1.190 -1.520 -2.581", "H 0.871 -0.791 3.814", "H -0.097 1.321 4.371", "H 1.362 1.533 3.385", "H -0.576 2.969 2.742", "H -1.522 1.524 2.309", "H 1.074 2.150 1.024", "H -0.364 2.716 0.462", "H -1.904 -0.449 0.271", "H -0.550 -0.691 3.017", "H -1.120 0.144 -1.895", "H -2.418 -0.020 -2.760", "H -0.102 1.053 0.442", "H -2.736 -1.434 1.132"]}, "run_times": ["search by a learned potential (OrbMol-v2) plus a model of solvation (37 atoms): 1,276 s on 32 vCPUs (Intel Xeon).", "convergence of saddles, with the descents to their ends, by B3LYP-D4 in C-PCM water, in PySCF, 10 runs (37 atoms): 769 to 3,268 s each on 16 vCPUs (AMD EPYC, Intel Xeon).", "relaxation of the lowest candidates by B3LYP-D4 in C-PCM water, in PySCF, 4 runs (37 atoms): 896 to 1,372 s each on 16 vCPUs (AMD EPYC, Intel Xeon).", "vibrations by B3LYP-D4 in C-PCM water, in PySCF, 8 runs (37 atoms): 1,323 to 2,319 s each on 32 vCPUs (AMD EPYC, Intel Xeon).", "def2-TZVPD single points in PySCF, in four functionals in SMD water, and in ωB97M-V also in C-PCM and a vacuum, 11 runs (37 atoms): 981 to 1,544 s each on 8 vCPUs (AMD EPYC, Intel Xeon).", "search by a learned potential (OrbMol-v2) plus a model of solvation, 3 runs (11 to 24 atoms): 26 to 1,442 s each on 16 vCPUs (AMD EPYC, Intel Xeon).", "relaxation of the lowest candidates by B3LYP-D4 in C-PCM water, in PySCF, 4 runs (3 to 13 atoms): 17 to 197 s each on 4 vCPUs (AMD EPYC).", "vibrations by B3LYP-D4 in C-PCM water, in PySCF, 2 runs (13 to 24 atoms): 135 to 399 s each on 16 vCPUs (AMD EPYC).", "relaxation of the lowest candidates by B3LYP-D4 in C-PCM water, in PySCF (24 atoms): 288 s on 8 vCPUs (Intel Xeon).", "search by a learned potential (OrbMol-v2) plus a model of solvation, 2 runs (3 to 5 atoms): 10 to 15 s each on 4 vCPUs (AMD EPYC).", "vibrations by B3LYP-D4 in C-PCM water, in PySCF, 3 runs (3 to 11 atoms): 7 to 237 s each on 4 vCPUs (AMD EPYC, Intel Xeon).", "def2-TZVPD single points in PySCF, in four functionals in SMD water, and in ωB97M-V also in C-PCM and a vacuum, 5 runs (3 to 24 atoms): 18 to 461 s each on 4 vCPUs (AMD EPYC)."]}